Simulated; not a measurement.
{"property": "XPS core-level shifts at a defect", "host": "bixbyite In₂O₃", "formula": "In2O3", "space_group": "Ia-3", "defect": "N on a site of O next to Si on a site of In", "symbol": "N_O–Si_In(0)", "charge": 0, "series": ["Core-level shifts of Si in bixbyite In₂O₃", "Core-level shifts of N in bixbyite In₂O₃", "Core-level shifts of the host's atoms around a guest on a site of O next to Si on a site of In in bixbyite In₂O₃"], "method": "Every value is calculated by DFT, and not measured, in the plane-wave PAW program VASP 6.6.1. The cell has 160 sites, on a lattice from r²SCAN in our DFT code, with one mean-value k-point, a cutoff of 410 eV and the PAW files In_d, N, O and Si_GW. The start is the lowest state of this charge in an earlier search of many sites, shapes and spins, in r²SCAN and HSE06. Its relaxation is in the meta-GGA r²SCAN, as a closed shell. That state's bonds, charges and core levels are used to choose at most three atoms, within 5.5 Å of the defect. On that structure, r²SCAN, the screened hybrid HSE06 and the GGA PBEsol give each one's binding energy as the difference of two total energies (ΔSCF), without and with a whole core hole. Its electron leaves the cell, the valence electrons relax, and the atoms and the other core electrons are held. The hole has no spin, and there is no spin–orbit coupling. Such an energy holds a constant of the PAW file, so only its shift is given, from a reference in the same supercell. Our own code aligns each cell with the perfect one by its far atoms' core levels, and takes out the potential of a charged defect's images, as Kumagai and Oba's point charges (Phys. Rev. B 89, 195205) in the crystal's calculated static permittivity. Bader charges are from critic2, with the smooth valence density summed in the whole density's basins, so they can differ from all-electron ones. The warm-ups start from neutral atoms' density, which in a charged cell draws a harmless warning from VASP's mixer (BRMIX).", "definitions": "A positive shift is to a higher binding energy. It's that between two peaks of one sample, with one Fermi level, in the limit of few defects. A defect that moves the Fermi level also moves all the peaks together, which isn't counted. A charged defect's own potential is counted, with no screening by free carriers or by a nearby defect of the other sign. The initial-state part is from the Kohn–Sham core level in the ground state, and the screening part is the rest, which is negative where the electrons screen the hole better than at the reference. The final state is the one that an SCF with a closed shell reached, and there are no satellites, widths or intensities. Few atoms lie beside a dilute defect, so a shift doesn't show that its peak could be seen. A small v is a vacancy.", "lab_check": "This method missed its lab check, whose mark was a mean miss of 25%. On 36 shifts of a host's atom with one or two known bonds changed, r²SCAN's mean miss was 0.63 eV, or 56% of the measured shifts' mean size (59% in HSE06 and 52% in PBEsol). Of the 34 that were measured at 0.3 eV or more, it gave 33 the right sign and 1 almost no shift, but it gave the smaller shift of Si–H in silicon the wrong sign. All are lines of O, C, Si, Ge or As, so no metal's line was checked, and none was measured at a lone defect in a bulk crystal. They are of the same bond at a surface, at an interface or in a film, where its strain, screening and charge differ. Our shift was too large in 13 of the 14 where our defect was charged (mostly O–H), and too small in 15 of the 22 where it was neutral. On 6 shifts between two forms of a guest, mostly in heavily doped or implanted samples, r²SCAN's mean miss was 2.55 eV (89%), with every sign right. Most of that miss is from two shifts in SiO₂ between forms of opposite charge, which it made about 2.5 times too large.", "known_error": "In our tests in r²SCAN, a cell about twice as large moved 35 shifts at 16 charged defects by a mean 0.02 eV (1.5% of their mean size) and at most 0.08, and 12 shifts at 6 neutral ones by a mean 0.04 eV (6%) and at most 0.15, at a deep defect in silicon. A cutoff of 600 eV with harder PAW files for the light elements moved 20 shifts by a mean 0.01 eV (0.7%). Like atoms' core levels in the perfect cells differ by up to 0.04 eV, and mostly by under 0.01, so a shift of under 0.1 eV means little. Searching 61 defects again, with three times the random moves, found a lower state at 7 of their 183 stable charges (4%).", "notes": ["In our tests on a few gas molecules, the frozen core of this PAW file for Si made Si 2p shifts about 10% larger than all-electron ΔSCF's in PySCF with bonds to F or Cl, and about 20% with bonds to O."], "lines": [{"line": "Si 2p", "atom": "Si1", "which": "the defect's own Si", "neighbours_in_r²SCAN": "3 O at 1.71 to 1.72 Å and 1 N at 1.72 Å", "Bader_charge_in_r²SCAN_e": 3.12, "against": "the line of Si_In(+1) in the same crystal", "shift_eV": {"r²SCAN": -1.31, "HSE06": -1.33, "PBEsol": -1.22}, "agreement_between_methods": "The three methods agree on the sign. They span 0.11 eV, or 9% of their mean size.", "parts_in_r²SCAN_eV": {"initial_state": -1.44, "screening": 0.13}, "alignment_and_images_included_in_r²SCAN_eV": -0.29, "reference_sites_in_r²SCAN": [{"neighbours": "6 O at 1.86 Å", "Bader_charge_e": 3.18}]}, {"line": "N 1s", "atom": "N2", "which": "the defect's own N", "neighbours_in_r²SCAN": "1 Si at 1.72 Å and 3 In at 2.20 to 2.22 Å", "Bader_charge_in_r²SCAN_e": -1.83, "against": "the line of N_O(-1) in the same crystal", "shift_eV": {"r²SCAN": 0.75, "HSE06": 0.75, "PBEsol": 0.64}, "agreement_between_methods": "The three methods agree on the sign. They span 0.11 eV, or 15% of their mean size.", "parts_in_r²SCAN_eV": {"initial_state": 0.38, "screening": 0.37}, "alignment_and_images_included_in_r²SCAN_eV": 0.22, "reference_sites_in_r²SCAN": [{"neighbours": "4 In at 2.09 to 2.16 Å", "Bader_charge_e": -1.5}]}, {"line": "O 1s", "atom": "O5", "which": "the O whose bonds the defect changes most, or one of several such, which is on or near a site of its own, 1.7 Å from the nearest part of the defect", "neighbours_in_r²SCAN": "1 Si at 1.72 Å and 3 In at 2.39 to 2.47 Å", "Bader_charge_in_r²SCAN_e": -1.49, "against": "the line of O in the perfect crystal", "shift_eV": {"r²SCAN": 0.36, "HSE06": 0.34, "PBEsol": 0.29}, "agreement_between_methods": "The three methods agree on the sign. They span 0.07 eV, or 21% of their mean size.", "parts_in_r²SCAN_eV": {"initial_state": 0.12, "screening": 0.24}, "alignment_and_images_included_in_r²SCAN_eV": -0.06, "reference_sites_in_r²SCAN": [{"neighbours": "4 In at 2.13 to 2.23 Å", "Bader_charge_e": -1.29}]}], "structure_in_r²SCAN": {"shape": "One Si lies 0.35 Å from a 6-fold site of In, with 3 O at 1.71 to 1.72 Å and 1 N at 1.72 Å. One N lies on a 4-fold site of O, with 1 Si at 1.72 Å, 3 In at 2.20 to 2.22 Å and 2 O at 2.72 to 2.75 Å. Those two atoms are 1.72 Å apart. The site of In that holds Si is of kind 2 of 2, which has 6 O at 2.13 to 2.23 Å in the perfect crystal.", "largest_force_eV_per_Å": 0.04, "triplet_above_the_closed_shell_at_this_structure_and_k_point_eV": 1.89, "nearest_and_most_shifted_atoms": {"columns": "atom, x, y and z (Å from the defect's middle), Bader charge (e), and initial-state shift (eV; In 3d, N 1s, O 1s and Si 2p) from its own site in the perfect crystal, or for one of the defect's own atoms from its reference", "rows": ["Si1 0.454 0.498 -0.534 +3.12 -1.44", "N2 -0.454 -0.497 0.534 -1.83 +0.38", "O3 1.384 1.505 0.483 -1.48 +0.36", "O4 -0.520 1.630 -1.382 -1.49 +0.12", "O5 1.513 -0.553 -1.387 -1.49 +0.12", "In6 -2.015 0.169 1.938 +1.88 -0.21", "In7 0.475 -1.947 1.917 +1.89 -0.14", "In8 -1.704 -1.984 -0.551 +1.90 -0.41", "O9 -1.182 -0.906 -2.314 -1.27 -0.85", "O10 2.157 1.974 -2.262 -1.27 -0.70", "O11 -3.303 -1.070 0.574 -1.29 -0.23", "O12 -0.940 -3.374 1.027 -1.29 -0.17", "O13 -0.854 -1.047 3.428 -1.29 -0.16", "O14 -0.940 1.737 2.961 -1.29 -0.03", "O15 1.825 -2.981 0.514 -1.28 +0.10", "O16 1.917 -0.653 2.967 -1.29 -0.03", "In17 -2.358 2.994 -0.505 +1.91 +0.42", "In18 3.310 -1.957 -0.516 +1.91 +0.40", "O19 -3.502 1.629 -1.726 -1.27 +0.30", "O20 4.461 -0.585 -1.725 -1.27 +0.32"]}, "references": {"N_O(-1)": "One N lies on a 4-fold site of O, with 4 In at 2.09 to 2.16 Å.", "Si_In(+1)": "One Si lies on a 6-fold site of In, with 6 O at 1.86 Å. The site of In that holds Si is of kind 1 of 2, which has 6 O at 2.18 Å in the perfect crystal."}, "primitive_cell_Å": ["5.0785 5.0785 5.0785", "5.0785 -5.0785 -5.0785", "-5.0785 5.0785 -5.0785"], "supercell_matrix": [[-1, 1, 0], [-1, -1, -2], [-1, -2, -1]], "nearest_image_Å": 14.4}, "run_times": ["r²SCAN relaxation in VASP, with core levels and a triplet's single point, 3 runs (160 atoms): 1,202 to 2,259 s each on 16 vCPUs (AMD EPYC).", "r²SCAN relaxation of the perfect cell in VASP, with core levels and Bader charges (160 atoms): 545 s on 16 vCPUs (AMD EPYC).", "r²SCAN single point in VASP, and its Bader charges in critic2, 4 runs (160 atoms): 360 to 965 s each on 16 vCPUs (AMD EPYC).", "r²SCAN single points without a core hole and with each, in VASP, from a semilocal warm-up, 4 runs (160 atoms): 712 to 1,779 s each on 16 vCPUs (AMD EPYC, Intel Xeon).", "HSE06 single point without a core hole, in VASP, from a semilocal warm-up, 4 runs (160 atoms): 1,427 to 2,853 s each on 16 vCPUs (AMD EPYC, Intel Xeon).", "HSE06 single point with a core hole, in VASP, from a semilocal warm-up, 6 runs (160 atoms): 2,414 to 4,252 s each on 16 vCPUs (AMD EPYC).", "PBEsol single points without a core hole and with each, in VASP, from a semilocal warm-up, 4 runs (160 atoms): 307 to 1,189 s each on 16 vCPUs (AMD EPYC).", "PBEsol single point without a core hole, in VASP, from a semilocal warm-up (160 atoms): 215 s on 16 vCPUs (AMD EPYC)."]}